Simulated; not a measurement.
{"formula": "CaRh2Al8", "space_group": "Pbam", "property": "relaxed structure and formation energy", "method": {"name": "r²SCAN", "program": "dft", "known_error": "On alloys and other crystals with few anions or none in our tests, it missed measured formation enthalpies by 0.05 eV per atom and volumes by 1.5% on average. Its competing phases and elements may have used any of our builds. Put on one zero, their energies agreed within 0.13 meV per atom in nine of ten, but about one magnetic run in fifty ended in another state."}, "notes": ["A learned potential took the relaxation's first steps, and DFT finished it. No distortion of lower symmetry was looked for, except any that an order of spins or orbitals brings, so the crystal may be unstable against one.", "The hull is built from a list of measured and predicted phases of these elements, in the same method. Most of those were relaxed by a learned potential and then loosely by DFT, which in a few left the potential's cell as it was.", "In our tests the cohesive energies of 22 transition metals missed by 0.4 eV per atom on average, and a compound carries its elements' errors in proportion.", "The states at the Fermi level are averaged over about 0.1 eV.", "A label such as Rh1 counts that element's sites, in the structure's order.", "The formation energy is relative to fcc Ca, fcc Rh and fcc Al.", "Our list of phases has no other structure of this formula, so none was compared."], "structure": {"cell": {"a": 12.589, "b": 14.712, "c": 4.077}, "sites": [["Ca", "4g", 0.1577, 0.1812, 0], ["Rh", "4g", 0.0345, 0.5959, 0], ["Rh", "4g", 0.153, 0.9037, 0], ["Al", "2a", 0, 0, 0], ["Al", "2d", 0, 0.5, 0.5], ["Al", "4g", 0.0983, 0.7476, 0], ["Al", "4g", 0.1599, 0.4569, 0], ["Al", "4h", 0.0246, 0.8675, 0.5], ["Al", "4h", 0.0473, 0.3164, 0.5], ["Al", "4h", 0.1632, 0.6226, 0.5], ["Al", "4h", 0.1682, 0.0108, 0.5], ["Al", "4h", 0.2382, 0.8237, 0.5]], "relaxed_in": "r²SCAN", "before_relaxation": {"source": "a guess, made by putting other elements into a known structure and scaling its cell", "space_group": "Pbam", "cell": {"a": 12.675, "b": 14.709, "c": 4.029}, "sites": [["Ca", "4g", 0.1589, 0.1811, 0], ["Rh", "4g", 0.0345, 0.5927, 0], ["Rh", "4g", 0.1495, 0.9015, 0], ["Al", "2a", 0, 0, 0], ["Al", "2d", 0, 0.5, 0.5], ["Al", "4g", 0.096, 0.7454, 0], ["Al", "4g", 0.161, 0.4549, 0], ["Al", "4h", 0.0264, 0.8669, 0.5], ["Al", "4h", 0.0471, 0.3208, 0.5], ["Al", "4h", 0.16, 0.6188, 0.5], ["Al", "4h", 0.1681, 0.0067, 0.5], ["Al", "4h", 0.2355, 0.8269, 0.5]]}}, "values": {"formation_energy_eV_per_atom": -0.638, "energy_above_hull_meV_per_atom": 4, "cohesive_energy_eV_per_atom": 4.43, "band_gap_eV": 0.0, "states_at_fermi_level_per_eV_per_atom": 0.14, "unenhanced_sommerfeld_coefficient_mJ_per_K2_per_mol_of_atoms": 0.34, "density_g_per_cm3": 4.06, "volume_Å3_per_atom": 17.16, "magnetic_order": "none", "dimensions_of_bonding": 3, "is_polar": false, "nearest_neighbours_Å": {"Rh–Al": 2.37, "Ca–Al": 3.15}, "neighbours": {"Ca": "13 Al at 3.15 to 3.39 Å", "Rh1": "9 Al at 2.37 to 2.63 Å and 1 Rh at 2.95 Å", "Rh2": "9 Al at 2.39 to 2.66 Å", "Al1 and Al3": "2 Rh at 2.37 to 2.40 Å (177 to 180° apart), 8 Al at 2.84 to 2.94 Å and 2 Ca at 3.22 to 3.39 Å [cuboctahedron]", "Al2": "4 Rh at 2.52 Å and 8 Al (2 at 2.73, 2 at 2.77 and 4 at 2.93 Å)", "Al4": "3 Rh (1 at 2.48, 1 at 2.57 and 1 at 2.58 Å) and 10 Al at 2.93 to 3.23 Å", "Al5, Al7, Al8 and Al9": "2 Rh at 2.58 to 2.66 Å, 8 Al at 2.69 to 3.18 Å and 2 Ca at 3.15 to 3.23 Å", "Al6": "2 Rh at 2.62 Å, 8 Al at 2.70 to 3.23 Å and 2 Ca at 3.17 Å"}, "lowest_mixture_of_other_formulas": [{"formula": "CaRh2Al10", "space_group": "Cmcm", "share_of_atoms": 0.636, "formation_energy_eV_per_atom": -0.566, "structure_is_from": "Alexandria"}, {"formula": "Ca3Rh4Al12", "space_group": "P6_3/mmc", "share_of_atoms": 0.266, "formation_energy_eV_per_atom": -0.768}, {"formula": "Rh2Al5", "space_group": "P6_3/mmc", "share_of_atoms": 0.098, "formation_energy_eV_per_atom": -0.797, "structure_is_from": "the Materials Project"}], "energy_above_that_mixture_meV_per_atom": 4}, "notes_on_the_results": {"notes": ["No moments survive from a start with parallel spins."]}, "run_times": {"relaxation_and_ground_state": ["The learned potential PET-MAD, first guess at the structure, which DFT may not use (44 atoms): 13 s on 4 vCPUs (AMD EPYC).", "r²SCAN single point, 4 runs (44 atoms): from 10 s (60 k-points, light settings) to 62 s (112 k-points) on 16 vCPUs (Intel Xeon), summing to 2.0 min.", "r²SCAN relaxation (44 atoms, 81 k-points, 5 steps): 44 s on 16 vCPUs (Intel Xeon).", "r²SCAN single point with band energies (44 atoms, 56 k-points, bands at 84 k-points): 70 s on 16 vCPUs (Intel Xeon).", "Together these used 64 vCPU-minutes."]}}